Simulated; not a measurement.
{"formula": "CoRu", "space_group": "Pmma", "property": "relaxed structure and formation energy", "method": {"name": "r²SCAN", "program": "dft", "known_error": "On magnetic metals in our tests, it missed measured formation enthalpies by 0.08 eV per atom and volumes by 2% on average. Its competing phases and elements may have used one too. Put on one zero, their energies agreed within 0.13 meV per atom in nine of ten, but about one magnetic run in fifty ended in another state."}, "notes": ["A learned potential took the relaxation's first steps, and DFT finished it. No distortion of lower symmetry was looked for, except any that an order of spins or orbitals brings, so the crystal may be unstable against one.", "The hull is built from a list of measured and predicted phases of these elements, in the same method. Most of those were relaxed by a learned potential and then loosely by DFT, which in a few left the potential's cell as it was.", "In our tests the cohesive energies of 22 transition metals missed by 0.4 eV per atom on average, and a compound carries its elements' errors in proportion.", "The states at the Fermi level are averaged over about 0.1 eV.", "The formation energy is relative to ferromagnetic fcc Co (lower in r²SCAN than its usual form) and hcp Ru.", "r²SCAN puts the magnetic metals Cr, Fe and Co too low in energy beside many of their compounds, so one that has been made can seem unstable, most of all where that element is among its competing phases. In our tests, the formation energies of CoSb, Co₂P, Zr₂Co, HfCo₂, FeGe, FeSi and Cr₃Si lay about 0.1 to 0.2 eV per atom above measured ones, but those of Pt's alloys with Cr or Fe (CrPt₃, FePt, FePt₃ and Fe₃Pt) lay about as far below.", "r²SCAN can give a metal moments that are too large, or that the real one lacks, and can choose the wrong order."], "structure": {"cell": {"a": 4.134, "b": 2.654, "c": 4.422}, "sites": [["Co", "2e", 0.25, 0, 0.1644], ["Ru", "2f", 0.25, 0.5, 0.6747]], "relaxed_in": "r²SCAN", "before_relaxation": {"source": "an ordered model of a disordered alloy, made by putting other elements into a structure from the Materials Project or the Crystallography Open Database and relaxing it with the learned potential PET-OMat", "space_group": "Pmma", "cell": {"a": 4.112, "b": 2.636, "c": 4.471}, "sites": [["Co", "2e", 0.25, 0, 0.1578], ["Ru", "2f", 0.25, 0.5, 0.6732]]}}, "values": {"formation_energy_eV_per_atom": 0.183, "energy_above_hull_meV_per_atom": 183, "cohesive_energy_eV_per_atom": 5.33, "band_gap_eV": 0.0, "states_at_fermi_level_per_eV_per_atom": 0.98, "unenhanced_sommerfeld_coefficient_mJ_per_K2_per_mol_of_atoms": 2.31, "density_g_per_cm3": 10.95, "volume_Å3_per_atom": 12.13, "magnetic_order": "antiferromagnetic", "kind_of_order_is_decided_in_this_method": true, "net_moment_μB_per_formula_unit": 0.0, "dimensions_of_bonding": 3, "is_polar": false, "nearest_neighbours_Å": {"Co–Co": 2.53, "Co–Ru": 2.54}, "neighbours": {"Co": "4 Co (2 at 2.53 and 2 at 2.65 Å) and 8 Ru (2 at 2.54, 4 at 2.56 and 2 at 2.62 Å) [anticuboctahedron]", "Ru": "8 Co (2 at 2.54, 4 at 2.56 and 2 at 2.62 Å) and 4 Ru (2 at 2.58 and 2 at 2.65 Å) [anticuboctahedron]"}, "lowest_mixture_of_other_formulas": [{"formula": "Co", "share_of_atoms": 0.5}, {"formula": "Ru", "share_of_atoms": 0.5}], "energy_above_that_mixture_meV_per_atom": 183}, "notes_on_the_results": {"notes": ["Another structure of this formula, one from the Materials Project in space group P-6m2, lies 15 meV per atom above the crystal."]}, "run_times": {"relaxation_and_ground_state": ["The learned potential PET-OMat, first guess at the structure, which DFT may not use (4 atoms): 8 s on 4 vCPUs (AMD EPYC).", "r²SCAN single point, 16 runs: from 6 s (4 atoms, 924 k-points, light settings) to 17 s (8 atoms, 490 k-points, spin-polarised, light settings) on 4 vCPUs (AMD EPYC), summing to 3.3 min.", "r²SCAN single point, 6 runs (8 atoms, spin-polarised): from 8 s (462 k-points, light settings) to 22 s (2,080 k-points) on 16 vCPUs (AMD EPYC), summing to 75 s.", "r²SCAN relaxation, 6 runs (spin-polarised): from 10 s (8 atoms, 360 k-points, 6 steps) to 31 s (4 atoms, 4,356 k-points, 7 steps) on 16 vCPUs (AMD EPYC), summing to 1.9 min.", "r²SCAN single point with band energies (8 atoms, 2,080 k-points, bands at 390 k-points, spin-polarised): 28 s on 16 vCPUs (AMD EPYC).", "Together these used 72 vCPU-minutes."]}}